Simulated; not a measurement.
{"formula": "LuGaO3", "space_group": "Pnma", "property": "Bader charges", "method": {"name": "r²SCAN, with Bader's analysis of the density", "program": "our DFT code", "known_error": "In our tests on over 100 crystals, our DFT code's and VASP's mean charges of an element differed by 0.01 e in the median, and by about 0.3 e at most, in perchlorates, where our DFT code's match a calculation with all the electrons."}, "notes": ["A Bader charge is not an oxidation state: in a salt it's usually smaller, and in an alloy it also counts how the atoms share the space.", "Our own script averages the atoms' charges, and gives any maximum of the density on a bond between two like atoms of a non-metal or metalloid to those atoms.", "The remaining notes are on the crystal's structure and ground state.", "Another structure of this formula, one from the Materials Project in space group P6_3cm, lies 22 meV per atom below the crystal.", "The gap in r²SCAN is typically 20 to 30% too narrow, by our tests."], "structure": {"cell": {"a": 5.498, "b": 7.494, "c": 5.176}, "sites": [["Lu", "4c", 0.0712, 0.25, 0.4793], ["Ga", "4a", 0, 0, 0], ["O", "4c", 0.4581, 0.25, 0.6173], ["O", "8d", 0.1938, 0.5594, 0.6911]], "relaxed_in": "r²SCAN", "starting_structure": "a calculated one from the Open Quantum Materials Database"}, "values": {"mean_charges_e": {"Lu": 2.21, "Ga": 1.99, "O": -1.4}, "mean_basin_volumes_Å3": {"Lu": 11.4, "Ga": 6.8, "O": 11.7}}, "ground_state": {"method": "r²SCAN", "program": "our DFT code", "energy_above_hull_meV_per_atom": 35, "magnetic_order": "none"}, "run_times": {"this_property": ["Our DFT code, r²SCAN single point with Bader charges (20 atoms, 200 k-points): 49 s on 4 vCPUs (AMD EPYC)."]}}